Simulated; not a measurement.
{"formula": "LaCoAl4", "space_group": "Cmcm", "property": "optical response and colour of a metal", "method": {"name": "r²SCAN", "program": "dft", "known_error": "In our tests on 21 metals, its reflectance near 633 nm missed the measured one by 4 percentage points in the median, but by 19 to 28 in copper, TiN and AuAl₂, and in an earlier test by 38 in VN."}, "notes": ["The spectrum is that of independent particles, without local fields or spin–orbit coupling. The free electrons' damping isn't calculated, but taken as 0.1 eV. The transitions between bands are smeared by 0.1 eV, and their lifetimes, which would smooth peaks and dips, are left out.", "A reflectance is a flat surface's at normal incidence, and the colour is that of its mirror reflection in daylight. They and ε are means over polarisations. The film is free-standing and has that mean ε, and the sunlight is AM1.5G. The sphere is far smaller than the wavelength, and a value for a range is a mean over photon energy. The dip is the lowest clear local minimum from 390 to 750 nm, and its place is only rough.", "r²SCAN misplaces the f levels of La, so the transitions from or to them are unreliable.", "The lowest plasmon is taken as the first energy at which ε₁ rises through zero with an ε₂ under 2, or under 5 if that zero is sharp. The strongest peak of energy loss can lie far higher. Over 8 eV ε₁ often grazes zero, so the plasmon can be many eV wide, and another zero could have counted. Its energy hasn't been tested against measurement.", "The remaining notes are on the crystal's structure and ground state.", "r²SCAN puts the magnetic metals Cr, Fe and Co too low in energy beside many of their compounds, so one that has been made can seem unstable, most of all where that element is among its competing phases."], "structure": {"cell": {"a": 4.12, "b": 16.066, "c": 6.652}, "sites": [["La", "4c", 0, 0.3841, 0.25], ["Co", "4c", 0, 0.726, 0.25], ["Al", "4a", 0, 0, 0], ["Al", "4c", 0, 0.5832, 0.25], ["Al", "8f", 0, 0.195, 0.0565]], "relaxed_in": "r²SCAN", "starting_structure": "a calculated one from the Alexandria database"}, "values": {"unscreened_plasma_energy_of_free_electrons_eV": 3.97, "least_unscreened_plasma_energy_over_polarisations_eV": 2.39, "polarisation_of_plasmon_and_onset": "along a", "lowest_plasmon_eV": 14.73, "interband_onset_eV": null, "reflectance_percent": {"450 nm": 57, "550 nm": 55, "633 nm": 54, "650 nm": 53}, "permittivity_at_633_nm": {"ε1": 3.3, "ε2": 22}, "dip_in_reflectance": {"wavelength_nm": 660, "reflectance_percent": 53}, "interband_ε2": {"0.5 eV": 50, "0.75 eV": 48, "1 eV": 40, "1.25 eV": 29, "1.5 eV": 24, "2 eV": 22, "3 eV": 17, "5 eV": 8.7}, "colour_CIELAB": {"L*": 79, "a*": 0, "b*": -1, "C*": 1}, "sunlight_absorbed_by_an_opaque_piece_percent": 40, "daylight_through_a_10_nm_film_percent": 20, "width_of_hyperbolic_range_eV": 0.0, "absorption_of_a_small_sphere_in_water_um2_per_um3": {"400 to 700 nm": 13, "700 to 1350 nm": 5.1}, "mean_interband_ε2_from_800_to_2500_nm": 38}, "ground_state": {"method": "r²SCAN", "program": "dft", "energy_above_hull_meV_per_atom": 51, "magnetic_order": "none"}, "notes_on_the_results": {"notes": ["The free electrons' plasma energy is 3.97 eV (5.0 along a, 2.4 along b and 4.0 along c). The plasmon is given for light polarised along a, where the crystal conducts best. That polarisation's ε₁ first rises through zero at 2.01 eV, but with an ε₂ of 19 that is too damped to count as a plasmon. The lowest zero that is sharp, or has little loss, is the plasmon at 14.73 eV.", "For light polarised along a, the ε₂ of the transitions between bands is already over 1 at 0.3 eV, the lowest energy that is looked at, so no onset is given. A clear window, in which it stays under 1 just above the plasmon, is looked for only where the plasmon lies under 5 eV.", "At 633 nm, by axis, ε is −0.17 + 18i along a, 8.7 + 24i along b and 1.3 + 23i along c. Depending on the polarisation, it reflects 53% along a, 53% along b and 55% along c, a contrast of 2 points.", "The absorption of a small sphere of it in water has no strong, clear peak between 0.5 and 5 eV, but rises to 62 μm² per μm³ by 5 eV. The sphere's plasmon needs ε₁ near −3.5 and a small ε₂.", "From 0.31 eV to 2.00 eV, ε₁ is negative for one polarisation and positive for another, and that is the widest of several such stretches. But to count as hyperbolic it has to be larger in size than ε₂ in both, and no such range is 0.05 eV wide. Within that stretch it comes nearest at 0.52 eV, where ε is −68 + 77i along a, 33 + 57i along b and −19 + 49i along c.", "The remaining notes are on the crystal's structure and ground state.", "The crystal lies 51 meV per atom above another structure of this formula, a measured one (COD 1529171) in space group Pmma."]}, "run_times": {"this_property": ["r²SCAN single point with independent-particle optics (12 atoms, 360 k-points, 180-point k-mesh for the optics, 141 bands, k·p interpolation between the k-points): 3.4 min on 4 vCPUs (Intel Xeon)."]}}